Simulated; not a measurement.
{"formula": "Tl4SnSe3", "space_group": "I4/mcm", "property": "Mössbauer parameters", "of": {"nucleus": "119Sn"}, "method": {"name": "r²SCAN+rVV10", "program": "dft", "known_error": "In our tests its isomer shifts missed 27 measured ones by 0.12 mm/s on average, and its splittings were typically a quarter off, and too large for tin(II)."}, "notes": ["The parameters are for atoms at rest. Velocities are for the γ ray of 23.87 keV. The splitting has the sign of eQVzz, for the excited level's tabulated quadrupole moment Q of −132 mb (Stone, IAEA, INDC(NDS)-0833, 2021).", "The isomer shift is against CaSnO₃ or SnO₂, from the density at the nucleus by a straight line that is fitted to the measured shifts of 27 sites. How well it ranks similar crystals hasn't been tested.", "Spin–orbit coupling is left out, which can move the gradients at and beside Tl and Sn. In our tests it moved some heavy elements' by next to nothing, and Bi's in Bi₂Se₃ by over half.", "The remaining notes are on the crystal's structure and ground state.", "A real form can lie above another if it is made at high pressure or temperature. DFT can also misrank two forms, as r²SCAN puts rutile above anatase, and hcp Co above bcc.", "The ground state's two gaps alone don't show whether spin–orbit coupling has inverted the bands."], "caution": "The crystal's structure or ground state is in some doubt; see the notes after the results.", "values": {"sites": {"Sn": {"isomer_shift_mm_per_s": 3.7, "quadrupole_splitting_mm_per_s": 0.26, "Vzz_1e21_V_per_m2": -3.14, "asymmetry": 0, "Vzz_axis": "along c (towards a neighbouring Se)"}}}, "structure": {"cell": {"a": 8.425, "c": 12.521}, "sites": [["Tl", "16l", 0.1481, 0.6481, 0.1573], ["Sn", "4c", 0, 0, 0], ["Se", "4a", 0, 0, 0.25], ["Se", "8h", 0.3339, 0.8339, 0]], "relaxed_in": "r²SCAN+rVV10", "starting_structure": "a calculated one from the Materials Project"}, "ground_state": {"method": "r²SCAN+rVV10", "program": "dft", "energy_above_hull_meV_per_atom": 35, "magnetic_order": "none"}, "notes_on_the_results": {"notes": ["By Löwdin's projections, Sn's valence shell holds 1.84 s and 1.65 p electrons, of which the p orbital along the axis of Vzz holds 0.58 electrons, and the two across it 0.54 each on average. These counts move charge from anions to cations, so they compare only between sites with like neighbours, and to about 0.03 electron. In our tests an imbalance of under 0.2 electron followed the gradient poorly. In a few test crystals an s electron was worth about +3.6 mm/s of shift, and a p electron −0.4.", "The remaining notes are on the crystal's structure and ground state.", "The crystal lies 35 meV per atom above another structure of this formula, one from the Materials Project in space group P2_1.", "The ground state's bands, in r²SCAN+rVV10, touch or overlap only slightly, and that functional can close a real gap."]}, "run_times": {"this_property": ["r²SCAN+rVV10 single point with electric field gradients, 2 runs (16 atoms): 14 s (200 k-points) and 24 s (432 k-points) on 16 vCPUs (AMD EPYC).", "r²SCAN+rVV10 single point (16 atoms, 200 k-points): 18 s on 16 vCPUs (AMD EPYC).", "Together these used 15 vCPU-minutes."]}}